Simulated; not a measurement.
{"formula": "HfPtGe", "space_group": "Pnma", "property": "Seebeck coefficient against doping and temperature", "of": {"carriers": "holes"}, "method": {"name": "Boltzmann equation at a constant relaxation time, on HSE06's bands with spin–orbit coupling, as our own script fitted them to its levels and r²SCAN's", "program": "The DFT code and BoltzTraP2 26.3.1", "known_error": "In our tests on five undoped semimetals at 300 K, it had the wrong sign in two, and missed the measured coefficients by 8 to 79 μV/K, while it gave another, Fe₂VAl, a false gap of about 1 eV. In later tests with the DFT code on ScAs and WSi₂, whose bands overlap by over 1 eV, it had the right signs, and missed their small coefficients by up to 7 μV/K. Our only test on a doped crystal whose bands overlap by over 0.1 eV in r²SCAN was Cu₃SbSe₄, which is really a semiconductor, and there it missed measured coefficients by up to 370 μV/K."}, "notes": ["BoltzTraP2 interpolated the bands from 646 k-points that symmetry leaves distinct, and misses further points near the edges by about 6 meV.", "Each mass is that of one parabolic band with as many holes and the same conductivity or Seebeck coefficient. Those are of the holes alone, and count the undoped crystal's own among them.", "The values without an axis are for grains of all orientations side by side.", "While one sign of carrier conducts, the coefficient depends on how the relaxation time changes with energy, and not on its length. The second set of values has scattering in proportion to the density of states, which in doped crystals missed measurements by more, nearly always falling short, and sometimes had the wrong sign. Among undoped semimetals it had the measured sign in CoSi, NbP, NbAs, TaAs and ScAs, but on r²SCAN's bands not in Fe₂VAl.", "Doping only moves the Fermi level in the static crystal's bands, which is crude at 10²¹ per cm³. Phonon drag and polarons are left out, and whether the crystal can be so doped or so heated isn't calculated.", "The remaining notes are on the crystal's structure and ground state.", "A real form can lie above another if it is made at high pressure or temperature. DFT can also misrank two forms, as r²SCAN puts rutile above anatase, and hcp Co above bcc."], "caution": "Some of these results are doubtful; see the notes after them.", "structure": {"cell": {"a": 6.632, "b": 3.964, "c": 7.665}, "sites": [["Hf", "4c", 0.0288, 0.25, 0.183], ["Pt", "4c", 0.1438, 0.25, 0.5651], ["Ge", "4c", 0.2507, 0.25, 0.8789]], "relaxed_in": "r²SCAN", "starting_structure": "a calculated one from the Materials Project"}, "values": {"net_doping_per_cm3": [1e+18, 1e+19, 1e+20, 1e+21], "seebeck_coefficient_microvolt_per_K": {"300 K": [-12, -10, 16, 42], "600 K": [-14, -12, 16, 66], "900 K": [-21, -19, 0, 74]}, "seebeck_coefficient_with_scattering_by_density_of_states_microvolt_per_K": {"300 K": [-18, -18, -17, -17], "600 K": [-28, -29, -32, -35], "900 K": [-36, -36, -39, -45]}, "seebeck_coefficient_by_axis_microvolt_per_K": {"a": {"300 K": [17, 18, 26, 41], "600 K": [41, 42, 56, 64], "900 K": [43, 45, 59, 77]}, "b": {"300 K": [-29, -28, -10, 47], "600 K": [-42, -40, -20, 71], "900 K": [-46, -44, -30, 73]}, "c": {"300 K": [-10, -2, 60, 38], "600 K": [-21, -15, 37, 64], "900 K": [-35, -33, -5, 71]}}, "conductivity_over_relaxation_time_1e18_per_ohm_m_s": {"300 K": [16, 15, 15, 42], "600 K": [19, 19, 19, 38], "900 K": [25, 25, 24, 36]}, "conductivity_over_relaxation_time_by_axis_1e18_per_ohm_m_s": {"a": {"300 K": [15, 15, 16, 45], "600 K": [16, 16, 18, 41], "900 K": [19, 19, 20, 37]}, "b": {"300 K": [25, 24, 21, 42], "600 K": [30, 29, 27, 41], "900 K": [37, 37, 35, 43]}, "c": {"300 K": [7.2, 7.2, 8.7, 40], "600 K": [12, 12, 12, 33], "900 K": [18, 18, 18, 30]}}, "undoped_seebeck_coefficient_microvolt_per_K": {"300 K": -12, "600 K": -15, "900 K": -21}, "undoped_seebeck_coefficient_with_scattering_by_density_of_states_microvolt_per_K": {"300 K": -18, "600 K": -28, "900 K": -36}, "undoped_seebeck_coefficient_by_axis_microvolt_per_K": {"a": {"300 K": 17, "600 K": 40, "900 K": 43}, "b": {"300 K": -29, "600 K": -42, "900 K": -46}, "c": {"300 K": -11, "600 K": -21, "900 K": -36}}, "undoped_conductivity_over_relaxation_time_1e18_per_ohm_m_s": {"300 K": 16, "600 K": 19, "900 K": 25}, "undoped_conductivity_over_relaxation_time_by_axis_1e18_per_ohm_m_s": {"a": {"300 K": 15, "600 K": 16, "900 K": 19}, "b": {"300 K": 25, "600 K": 30, "900 K": 37}, "c": {"300 K": 7.2, "600 K": 12, "900 K": 18}}, "undoped_carriers_of_each_sign_per_cm3": {"300 K": 6.2e+19, "600 K": 1e+20, "900 K": 1.8e+20}, "fermi_level_below_the_valence_band_top_eV": {"300 K": [0.18, 0.18, 0.23, 0.39], "600 K": [0.17, 0.17, 0.21, 0.37], "900 K": [0.15, 0.15, 0.18, 0.34]}, "conductivity_mass_in_electron_masses": {"300 K": [0.22, 0.23, 0.29, 0.67], "600 K": [0.33, 0.33, 0.38, 0.75], "900 K": [0.49, 0.49, 0.53, 0.85]}, "seebeck_mass_in_electron_masses": {"300 K": [0.38, 0.39, 0.53, 1.4], "600 K": [0.58, 0.59, 0.7, 1.3], "900 K": [0.82, 0.82, 0.88, 1.2]}, "highest_power_factor_over_relaxation_time_1e10_W_per_m_K2_s": {"300 K": 9.1, "600 K": 17, "900 K": 20}, "doping_at_that_power_factor_per_cm3": {"300 K": 6e+20, "600 K": 9e+20, "900 K": 1e+21}, "seebeck_coefficient_at_that_power_factor_microvolt_per_K": {"300 K": 53, "600 K": 69, "900 K": 74}, "overlap_of_these_bands_eV": 0.26}, "ground_state": {"method": "r²SCAN", "program": "dft", "energy_above_hull_meV_per_atom": 108, "magnetic_order": "none"}, "notes_on_the_results": {"notes": ["The bands are r²SCAN's, corrected by a fit to HSE06's own levels at 54 k-points. Near the edges the fit misses a point that is left out of it by about 17 meV, on average.", "The bands have an overlap of 0.26 eV, against an overlap of 0.22 eV in r²SCAN with spin–orbit coupling. A narrow gap or an overlap can change much with the method, and these results with it.", "Within 0.3 eV of their top, the valence bands have maxima at a point near k = (0.4, 0, 0) (2 valleys) and at a point near k = (0, 0, 0.35) (2 valleys, 0.17 eV lower). Here k is in the reciprocal axes of the conventional cell. Valleys with a barrier of under 15 meV between them count as one.", "If the real crystal has a gap, even HSE06 may leave it too narrow or closed, since the structure was relaxed without one, which can move the bonds that set it.", "The undoped crystal's own electrons and holes change the coefficient by 10 μV/K or more up to 10²⁰ per cm³ at 300 K, up to 10²⁰ at 600 K and up to 10²¹ at 900 K, and the second set's often at heavier doping and lower temperature too. Those values, of which some even have their sign reversed, hang on the overlap, and on giving electrons and holes the same relaxation time.", "The undoped values hang on the overlap, and the coefficient above all on the assumption that electrons and holes have the same relaxation time.", "The highest power factor is sought among the dopings of 10¹⁷ to 10²¹ per cm³ that give the coefficient the carriers' own sign, and leave the Fermi level within 0.5 eV of the overlap. At 900 K it is still rising at one of those limits. At 300, 600 and 900 K its coefficient is under 100 μV/K in size, so the carriers' own conduction of heat would leave a poor thermoelectric.", "The remaining notes are on the crystal's structure and ground state.", "The crystal lies 108 meV per atom above another structure of this formula, one built by analogy with a form of TiPtGe, in space group F-43m."]}, "run_times": {"this_property": ["r²SCAN+SOC single point with band energies, 15 runs (12 atoms, 270 k-points): from 21 s (bands at 11 k-points) to 76 s (bands at 49 k-points) on 16 vCPUs (AMD EPYC), summing to 11 min.", "Gaussian-process model of a hybrid's correction to the bands, 4 runs: 2 s each on 4 vCPUs (Intel Xeon), summing to 8 s.", "HSE06+SOC single point with band energies, 7 runs (12 atoms, 45 k-points, bands at 6 k-points, light settings): 88 s to 1.9 min each on 32 vCPUs, summing to 13 min.", "BoltzTraP2, band interpolation and Boltzmann transport (12 atoms, 8 bands, 646 irreducible k-points): 20 s on 4 vCPUs (Intel Xeon).", "BoltzTraP2, band interpolation and search for valleys (12 atoms, 8 bands, 646 irreducible k-points): 18 s on 4 vCPUs (Intel Xeon).", "Together these used 9.6 vCPU-hours."]}}